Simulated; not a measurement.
{"reaction": "[Sb(OH)₃] + NH₃ ⇌ [Sb(NH₃)(OH)₃]", "what": "Exchange of hydroxide, oxide or water for NH₃, to give Sb(III) with 1 × ammonia, at a net charge of 0", "ligand": {"name": "ammonia", "as_a_neutral_molecule": "NH₃", "SMILES_without_its_movable_protons,_and_with_its_donors_numbered": "[NH3:1]"}, "about": "An equilibrium in water at 25 °C and infinite dilution, of the sort that decides what wet etches, cleans and polishes dissolve and keep in solution. A complex here has one central atom, and is given in its lowest form found, with whatever number of bound waters that has. Ions and ligands are crossed to fill series, so many of these species would really precipitate, polymerise or react further, or form too slowly to be seen, and none of that is considered.", "series": ["Exchange of hydroxide, oxide or water for NH₃, to give M(III) with 1 × ammonia, at a net charge of 0", "Exchange of hydroxide, oxide or water for L, with a charge of 0, to give Sb(III) with 1 × L, at a net charge of 0", "Exchange of hydroxide, oxide or water for NH₃, to give Sb(III) with n × ammonia, at a net charge of 0", "Exchange of hydroxide, oxide or water for NH₃, to give Sb(III) with 1 × ammonia, at a net charge of q"], "method": {"solvent": "There are two models of the water, both inside a continuum. The fuller one gives each solute 12 explicit outer waters, beyond any that are bound to its centre. The other has no outer waters. The continuum has no hydrogen bonds, and hydrates small or highly charged ions too weakly, so without outer waters a reaction that neutralises charge is often too favourable by many powers of ten.", "structures": "The learned potential OrbMol-v2, with a cheap continuum and corrections from DFT, searched the number of bound waters, the donors, the protons' places, the shape and the conformation. The lowest forms were then relaxed in B3LYP-D4 by PySCF, in C-PCM water with SMD's radii, with def2-SVP on H to F, def2-TZVP on heavier atoms (less the main groups' f functions), and diffuse functions on N, chalcogens and halogens. They were ranked by their free energy in ωB97M-V, the main method, less 8 kJ/mol for each bound water, which is our estimate of its gain from outer waters. The lowest was given outer waters, as were any close second and any likely form with one or two more bound waters, which may last only among outer ones. The lowest of those was then taken, by that method and the potential's vibrations, or by DFT's own where those were in doubt. It's used in every method. The model with no outer waters uses the form from which that cluster was begun, which needn't be its own lowest. Except under its clusters, a species is described below as it is with no outer waters.", "outer_waters": "The learned potential searched about 250 arrangements of the outer waters on that form, and B3LYP-D4 relaxed the whole of the likeliest cluster in which the solute keeps its protons and ligands. Its vibrations are from one-sided differences of DFT's forces, less the potential's estimate of their anharmonic error. A solute X has the chemical potential of X(H₂O)₁₂, less that of (H₂O)₁₂ at a twelfth of the liquid's concentration. One minimum so stands for the liquid's many arrangements. Bound waters may come off as it relaxes, which leaves more than 12 outer ones, and those further ones are subtracted at water's own chemical potential. The solute's conformation isn't searched again among the waters, so it may keep an inner hydrogen bond that they would really open. A free ligand, or an ion with only water's ligands, usually has the mean of two or three independent searches. Any CCSD(T) value with outer waters is ωB97M-V's, plus what CCSD(T) changes in the reaction without them, in which each proton is for this counted as H₃O⁺ less H₂O. There is none if a species has another form among the waters.", "free_energies": "All methods share the terms for nuclear motion: a rigid rotor with B3LYP-D4's unscaled harmonic vibrations, from differences of its forces, with Grimme's free-rotor entropy for modes under about 100 cm⁻¹. Small imaginary wavenumbers, which waters' nearly free turns often give, count as real. The terms include the spin's multiplicity and the symmetry number, which for a complex and its clusters is that of its donors on the nearest ideal polyhedron, halved if it's chiral and its ligand isn't. A linear complex has the whole molecule's, if that is larger. Other forms, conformers and orbital degeneracy aren't counted. Solutes are at 1 mol/L, and water is the pure liquid.", "energies": "Final energies are single points by PySCF, in the def2-TZVPD basis with density fitting, in SMD's continuum of water at 25 °C, with SMD18's radii for Br and I and at least 2 Å for each metal. Elements past Kr have def2's scalar-relativistic core potentials, and there is no other relativity, no spin–orbit coupling and no counterpoise correction. The second continuum is C-PCM, with 1.2 times the van der Waals radii (1.32 Å for H, and at least 2.4 Å for metals) and no surface tensions. The values in a vacuum are on the same structures. There most ions with two or more negative charges don't bind their last electrons, which only the basis holds in. CCSD(T) is a composite estimate of its basis limit in a vacuum, with ωB97M-V's solvation energy added: Hartree–Fock in quadruple zeta, MP2's correlation extrapolated from triple and quadruple zeta (both by PySCF), and Psi4's DLPNO-CCSD(T) less its local MP2 in triple zeta, with its normal cut-offs, but for a tight one on pairs and looser ones on triples. The bases are jun-cc-pV(n+d)Z for H, B to F and Al to Cl, cc-pwCVnZ for the d block, and aug-cc-pwCVnZ less its highest diffuse shell for the heavier p block, with core potentials from Cu on. The d block's outer cores and the heavier p block's d shells are correlated, and other cores are frozen. On 14 small reactions of ours, the local approximation was 0.014 eV (0.6% of their mean size) from canonical CCSD(T) on average, and at most 0.04 eV (3%), and bound every complex a little too weakly.", "water": "With outer waters, a water molecule's chemical potential is the step from (H₂O)₁₂ to (H₂O)₁₃, by the means of about 16 searches of each. Without them, it's that of one molecule in the continuum, at 55.34 mol/L.", "properties": "Charges, spins and Wiberg's bond orders are of ωB97M-V's orbitals in SMD, in intrinsic atomic orbitals that are built on the free atoms' Hartree–Fock orbitals. The frontier levels are that calculation's too, where the lowest empty one is often a diffuse state, and the dipole is about the centre of mass.", "tests": "Of 464 species that were searched again with twice the starts, 13 came out over 14 kJ/mol lower with outer waters, which is 2.5 powers of ten in a constant, and 13 as much higher. The largest fall was 25 kJ/mol. Of 925 searches of outer waters on ions that had several, 1 ended over 25 kJ/mol above their middle one, or the lower of two. Such a stray is left out, but wouldn't be noticed in a complex with a ligand, which nearly always has only one. In 189 reactions with no outer waters, ωB97M-V/def2-QZVPPD was 2.9 kJ/mol from the main method on average (4.2% of their free energies' mean size). In 189 reactions with no outer waters, ωB97M-V by Psi4 was 0.9 kJ/mol from the main method on average (1.3% of their free energies' mean size).", "runs": "The runs below include those on rival forms, whose warnings needn't apply to the forms that are used."}, "results": [{"model": "with 12 outer waters", "equation": "[Sb(OH)₃] + NH₃ ⇌ [Sb(NH₃)(OH)₃]", "known_error": "We found too few measured constants of this sort to check it. As a rough guide, this is the check of our binding constants. Against 553 binding constants that were measured, or follow from measured constants, ωB97M-V's values with 12 outer waters were 2.5 powers of ten off on average (50% of their mean size), with a mean error of +1.8.", "scatter": "Independent searches of one solute's outer waters scatter by about 6 kJ/mol, which here is a standard deviation of about 1.4 in the value.", "log₁₀ K of exchange": {"ωB97M-V": 0.6, "PBE0-D3(BJ)": -0.2, "r²SCAN-D4": -0.1, "CCSD(T)": -0.6}, "agreement": "The 4 methods differ in sign, and span 1.2. They share the structures and the model of the water, whose errors aren't in that spread."}, {"model": "with no outer waters", "equation": "[Sb(OH)₃] + NH₃ ⇌ [Sb(NH₃)(OH)₃]", "known_error": "We found too few measured constants of this sort to check it. As a rough guide, this is the check of our binding constants. Against 553 binding constants that were measured, or follow from measured constants, ωB97M-V's values with no outer waters were 9.3 powers of ten off on average (185% of their mean size), with a mean error of +9.3.", "log₁₀ K of exchange": {"ωB97M-V": -2.3, "PBE0-D3(BJ)": -1.7, "r²SCAN-D4": -1.4, "LC-ωPBE-D3(BJ)": -2.1, "CCSD(T)": -3.5}, "agreement": "The 5 methods agree in sign, and span 2.1, or 91% of ωB97M-V's value. They share the structures and the model of the water, whose errors aren't in that spread.", "in_another_continuum": {"ωB97M-V in C-PCM": -0.8}}], "free_energy's_parts_kJ_per_mol": {"ωB97M-V energy in a vacuum": -59.9, "ωB97M-V SMD solvation": 33.3, "B3LYP-D4 nuclear motion, with spin and symmetry": 39.4, "total with no outer waters": 12.8, "ωB97M-V change to the model with outer waters": -16.3, "total with 12 outer waters": -3.5}, "species": [{"species": "[Sb(OH)₃]", "spin": "singlet", "coordination_number": 3, "shape": "trigonal pyramidal", "bonds_to_the_centre": [{"donor": "OH", "B3LYP-D4_lengths_Å": [2.009, 2.013, 2.023], "ωB97M-V_bond_orders": [0.71, 0.71, 0.69]}], "ωB97M-V_charges_e": {"Sb": 1.64, "OH, on average": -0.55}, "most_positive_proton": {"on": "O", "ωB97M-V_charge_e": 0.399, "B3LYP-D4_bond_length_Å": 0.972}, "ωB97M-V_levels_eV": {"highest filled": -9.893, "lowest empty": 0.822}, "ωB97M-V_dipole_D": 8.41, "ωB97M-V_SMD_solvation_energy_kJ_per_mol": -112.7, "CCSD_T1_diagnostic": 0.017, "B3LYP-D4_zero_point_energy_kJ_per_mol": 98.9, "B3LYP-D4_symmetric_stretch_of_the_bonds_to_the_centre_cm⁻¹": 568, "symmetry_number": 3, "searched": {"relaxations by the learned potential": 264, "constitutions ranked by DFT": 8, "forms that DFT began to relax": 7}, "other_forms": [{"form": "[Sb(OH)₃(H₂O)]", "spin": "singlet", "shape": "seesaw", "donors": {"OH": 3, "H₂O": 1}, "free_energy_above_it_with_no_outer_waters_kJ_per_mol": {"ωB97M-V": 10.8, "PBE0-D3(BJ)": 11.5, "r²SCAN-D4": 9.5, "LC-ωPBE-D3(BJ)": 12.9}}], "forms_compared_with_outer_waters": {"about": "Each is from its own search, and as DFT left it. Their free energies are by ωB97M-V and the learned potential's vibrations, and are unsure by about 10 kJ/mol. ", "forms": [{"form": "[Sb(OH)₃]", "spin": "singlet", "shape": "trigonal pyramidal", "donors": {"OH": 3}, "free_energy_kJ_per_mol": 0}, {"form": "[Sb(OH)₃(H₂O)]", "spin": "singlet", "shape": "seesaw", "donors": {"OH": 3, "H₂O": 1}, "free_energy_kJ_per_mol": 4}]}, "its_clusters_with_outer_waters": [{"hydrogen_bonds_given_to_the_outer_waters": 3, "hydrogen_bonds_taken_from_them": 4, "ωB97M-V_charge_on_them_e": -0.1, "B3LYP-D4_bonds_to_the_centre_Å": {"OH": [2.003, 2.014, 2.031]}, "ωB97M-V_chemical_potential_less_that_with_no_outer_waters_kJ_per_mol": 12.0}, {"hydrogen_bonds_given_to_the_outer_waters": 3, "hydrogen_bonds_taken_from_them": 4, "ωB97M-V_charge_on_them_e": -0.09, "B3LYP-D4_bonds_to_the_centre_Å": {"OH": [2.003, 2.004, 2.029]}, "ωB97M-V_chemical_potential_less_that_with_no_outer_waters_kJ_per_mol": 17.4}]}, {"species": "NH₃", "spin": "singlet", "most_positive_proton": {"on": "N", "ωB97M-V_charge_e": 0.304, "B3LYP-D4_bond_length_Å": 1.023}, "ωB97M-V_most_negative_donor's_charge_e": -0.91, "ωB97M-V_levels_eV": {"highest filled": -10.225, "lowest empty": 1.528}, "ωB97M-V_dipole_D": 2.06, "ωB97M-V_SMD_solvation_energy_kJ_per_mol": -13.8, "CCSD_T1_diagnostic": 0.0081, "B3LYP-D4_zero_point_energy_kJ_per_mol": 88.7, "symmetry_number": 3, "searched": {"relaxations by the learned potential": 88, "constitutions ranked by DFT": 1, "forms that DFT began to relax": 1}, "its_clusters_with_outer_waters": [{"hydrogen_bonds_given_to_the_outer_waters": 0, "hydrogen_bonds_taken_from_them": 1, "ωB97M-V_charge_on_them_e": -0.11, "ωB97M-V_chemical_potential_less_that_with_no_outer_waters_kJ_per_mol": 13.4}, {"hydrogen_bonds_given_to_the_outer_waters": 0, "hydrogen_bonds_taken_from_them": 1, "ωB97M-V_charge_on_them_e": -0.12, "ωB97M-V_chemical_potential_less_that_with_no_outer_waters_kJ_per_mol": 7.4}, {"hydrogen_bonds_given_to_the_outer_waters": 1, "hydrogen_bonds_taken_from_them": 1, "ωB97M-V_charge_on_them_e": -0.1, "ωB97M-V_chemical_potential_less_that_with_no_outer_waters_kJ_per_mol": 12.0}]}, {"species": "[Sb(NH₃)(OH)₃]", "spin": "singlet", "coordination_number": 4, "shape": "seesaw", "opposite_each_other": ["NH₃ and OH"], "bonds_to_the_centre": [{"donor": "NH₃", "B3LYP-D4_lengths_Å": [2.485], "ωB97M-V_bond_orders": [0.3]}, {"donor": "OH", "B3LYP-D4_lengths_Å": [2.033, 2.033, 2.104], "ωB97M-V_bond_orders": [0.66, 0.66, 0.58]}], "ωB97M-V_charges_e": {"Sb": 1.56, "NH₃": 0.19, "OH, on average": -0.58}, "most_positive_proton": {"on": "O", "ωB97M-V_charge_e": 0.386, "B3LYP-D4_bond_length_Å": 0.971}, "ωB97M-V_levels_eV": {"highest filled": -9.16, "lowest empty": 0.956}, "ωB97M-V_dipole_D": 6.67, "ωB97M-V_SMD_solvation_energy_kJ_per_mol": -93.2, "CCSD_T1_diagnostic": 0.0153, "B3LYP-D4_zero_point_energy_kJ_per_mol": 198.0, "symmetry_number": 1, "searched": {"relaxations by the learned potential": 264, "constitutions ranked by DFT": 8, "forms that DFT began to relax": 8}, "B3LYP-D4_harmonic_wavenumbers_cm⁻¹": "34i 114 120 136 201 209 212 226 277 297 429 501 521 525 537 796 868 875 1146 1580 1582 3447 3572 3574 3770 3771 3780", "B3LYP-D4_atoms_Å": "Sb 0.000 0.000 0.000; N 1.427 -1.994 0.409; H 2.138 -2.102 -0.319; H 0.873 -2.854 0.430; H 1.917 -1.921 1.305; O -1.813 1.012 -0.343; O -0.596 -1.288 -1.456; O -0.965 -0.948 1.518; H -1.641 1.964 -0.427; H -1.346 -0.888 -1.926; H -1.788 -0.467 1.703", "its_clusters_with_outer_waters": [{"hydrogen_bonds_given_to_the_outer_waters": 4, "hydrogen_bonds_taken_from_them": 5, "ωB97M-V_charge_on_them_e": -0.22, "B3LYP-D4_bonds_to_the_centre_Å": {"NH₃": [2.445], "OH": [2.045, 2.048, 2.119]}, "ωB97M-V_chemical_potential_less_that_with_no_outer_waters_kJ_per_mol": 9.3}], "the_first_cluster's_B3LYP-D4_atoms_Å": "Sb 0.000 0.000 0.000; N 1.700 -1.756 -0.032; H 2.453 -1.517 -0.682; H 1.307 -2.651 -0.332; H 2.111 -1.884 0.902; O -1.902 0.872 -0.333; O -0.005 -0.626 -1.947; O -0.971 -1.599 0.833; H -2.199 0.763 -1.259; H -0.760 -0.237 -2.449; H -1.930 -1.409 0.927; O 2.412 -0.500 -3.222; H 2.458 -1.311 -3.749; H 1.528 -0.541 -2.779; O -3.701 -0.733 0.870; H -3.140 -0.019 0.462; H -3.701 -0.573 1.844; O -2.405 0.192 -3.066; H -2.738 -0.738 -3.180; H -2.545 0.641 -3.913; O -0.040 -2.889 3.008; H 0.026 -3.812 2.664; H -0.371 -2.371 2.228; O 2.553 -1.960 2.925; H 3.145 -2.691 3.155; H 1.642 -2.328 3.036; O -3.858 -3.094 -0.605; H -2.999 -3.540 -0.437; H -3.823 -2.279 -0.053; O -3.085 -2.426 -3.188; H -3.441 -2.637 -2.290; H -2.169 -2.780 -3.164; O -0.394 -3.169 -2.753; H 0.296 -3.444 -3.375; H -0.150 -2.254 -2.452; O 0.061 -5.377 1.767; H -0.335 -5.000 0.941; H 0.966 -5.626 1.525; O -1.192 -4.049 -0.258; H -1.044 -3.149 0.135; H -0.852 -3.949 -1.174; O -3.536 -0.381 3.598; H -4.377 -0.315 4.075; H -3.076 -1.164 3.992; O -2.183 -2.523 4.660; H -2.723 -3.327 4.628; H -1.400 -2.715 4.081"}], "run_times": ["a search by a learned potential (OrbMol-v2, with a cheap continuum), with single points by B3LYP-D4 in C-PCM water in PySCF, 4 runs (3 to 11 atoms): 18 to 153 s each on 8 vCPUs (AMD EPYC, Intel Xeon).", "relaxation of the likeliest forms by B3LYP-D4 in C-PCM water, in PySCF, 5 runs (3 to 13 atoms): 17 to 226 s each on 4 vCPUs (AMD EPYC, Intel Xeon).", "a search by a learned potential (OrbMol-v2, with a cheap continuum), with single points and forces by B3LYP-D4 in C-PCM water in PySCF, 2 runs (13 to 14 atoms): 109 to 168 s each on 8 vCPUs (AMD EPYC).", "vibrations by B3LYP-D4 in C-PCM water, in PySCF, 5 runs (3 to 11 atoms): 5 to 198 s each on 4 vCPUs (AMD EPYC, Intel Xeon).", "def2-TZVPD single points in PySCF, in four functionals in SMD water, and in ωB97M-V also in C-PCM and a vacuum, 9 runs (3 to 11 atoms): 11 to 152 s each on 4 vCPUs (AMD EPYC, Intel Xeon).", "a search for forms with more bound waters by a learned potential (OrbMol-v2, with a cheap continuum), with single points by B3LYP-D4 in C-PCM water in PySCF, 2 runs (13 to 14 atoms): 30 to 38 s each on 8 vCPUs (AMD EPYC).", "a search of outer waters by a learned potential (OrbMol-v2, with a cheap continuum), 8 runs (40 to 47 atoms): 504 to 825 s each on 32 vCPUs (AMD EPYC).", "relaxation with outer waters by B3LYP-D4 in C-PCM water, in PySCF, 8 runs (40 to 47 atoms): 252 to 546 s each on 16 vCPUs (AMD EPYC, Intel Xeon).", "def2-TZVPD single points in PySCF, in three functionals in SMD water, 5 runs (43 to 47 atoms): 534 to 675 s each on 16 vCPUs (AMD EPYC, Intel Xeon).", "vibrations with outer waters by B3LYP-D4 in C-PCM water, in PySCF, 7 runs (40 to 47 atoms): 763 to 1,597 s each on 32 vCPUs (AMD EPYC, Intel Xeon).", "def2-TZVPD single points in PySCF, in three functionals in SMD water, 3 runs (40 atoms): 663 to 699 s each on 8 vCPUs (AMD EPYC).", "relaxation of the likeliest forms by B3LYP-D4 in C-PCM water, in PySCF (14 atoms): 197 s on 8 vCPUs (AMD EPYC)."]}